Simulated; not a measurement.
{"formula": "ErSi", "space_group": "Cmcm", "property": "relaxed structure and ground state", "method": {"name": "optB88-vdW", "program": "VASP 6.6.1", "in_general": "The crystal is relaxed with density functional theory in VASP, a plane-wave PAW code, using optB88-vdW, a nonlocal van der Waals functional, with spin. DFT starts from a learned potential's guess (PET-MAD or PET-OMat) where that lies near the starting structure, and from the starting structure too where the guess goes far. A few collinear magnetic orders are tried wherever a moment survives, and the relaxation keeps the starting symmetry unless such an order lowers it. All this is at 0 K, for perfectly ordered crystals, without zero-point energy, spin–orbit coupling or a Hubbard U. VASP gives the energies, forces and stresses, and our own optimiser moves the atoms and the cell, with the stress corrected for the finite cutoff.", "caveats": ["Holding 4f in the core can leave false steps in formation energy against La and Lu, which keep it in the valence. We haven't measured them in optB88-vdW. A frozen 4f shell overstates the lanthanides' contraction. In our r²SCAN tests against measured cells, insulators' volumes were typically 2% too large with Pr or Nd and 1 to 2% too small with Dy to Tm, against 0.5% too large with Y, La or Lu.", "Our PAW files hold the 4f electrons of Er in the core, as those of a trivalent ion, so its 4f moments and levels are left out unless a method treats that shell by name."]}, "notes": ["Er is calculated as trivalent, with its 4f electrons held in the core, so their moment and levels are left out.", "Holding 4f in the core can leave false steps in formation energy against La and Lu, which keep it in the valence. We haven't measured them in optB88-vdW. A frozen 4f shell overstates the lanthanides' contraction. In our r²SCAN tests against measured cells, insulators' volumes were typically 2% too large with Pr or Nd and 1 to 2% too small with Dy to Tm, against 0.5% too large with Y, La or Lu."], "values": {"volume_Å3_per_atom": 20.95, "density_g_per_cm3": 7.74, "formation_energy_eV_per_atom": -0.799, "band_gap_eV": 0.0, "magnetic_order_without_4f_moments": "none"}, "structure": {"cell": {"a": 4.228, "b": 10.42, "c": 3.803}, "sites": [["Er", "4c", 0, 0.1406, 0.25], ["Si", "4c", 0, 0.4214, 0.25]], "relaxed_in": "optB88-vdW", "starting_structure": "a measured one from the Crystallography Open Database", "before_relaxation": {"space_group": "Cmcm", "cell": {"a": 4.195, "b": 10.353, "c": 3.779}, "sites": [["Er", "4c", 0, 0.142, 0.25], ["Si", "4c", 0, 0.413, 0.25]]}}, "measured": ["Measured at an unlisted temperature: a = 4.195 Å, b = 10.353 Å and c = 3.779 Å (Thuéry et al., Journal of Magnetism and Magnetic Materials 109, 197, 1992; COD 1528129). The relaxed volume is 2.1% larger. In the measured cell, the relaxed fractional coordinates put every atom within 0.09 Å of its measured place."], "notes_on_the_results": {"notes": ["Relaxed ErSi: space group Cmcm, 4 atoms in the primitive cell, 20.95 Å³ per atom, 7.74 g/cm³", "Neighbours: Er has 7 Si (4 at 2.92, 1 at 2.93 and 2 at 3.11 Å) and 6 Er (2 at 3.49 and 4 at 3.64 Å). Si has 2 Si at 2.51 Å (98° apart) and 7 Er (4 at 2.92, 1 at 2.93 and 2 at 3.11 Å).", "Formation energy: −0.799 eV per atom, from hcp Er (space group P6_3/mmc) and Si (space group Fd-3m).", "Magnetism: no moments. No lower state came from starting with parallel spins. Er's 4f moment is left out, since its 4f electrons are held in the core.", "Band gap (optB88-vdW): none, so it is a metal. The density of states at the Fermi level, averaged over about 0.1 eV, is 0.49 per eV per atom."]}, "run_times": {"this_calculation": ["VASP, optB88-vdW single point, 3 runs (4 atoms, light settings): from 16 s (75 k-points, spin-polarised) to 25 s (270 k-points, spin-polarised) on 16 vCPUs (AMD EPYC), summing to 58 s.", "The learned potential PET-OMat, finite-difference Hessian to precondition DFT's relaxation, 2 runs (4 atoms): 10 to 11 s each on 4 vCPUs (AMD EPYC).", "VASP, optB88-vdW relaxation, 2 runs (4 atoms, 3 steps): 45 s (216 k-points) and 2.1 min (1,408 k-points) on 16 vCPUs.", "VASP, optB88-vdW single point with band energies (4 atoms, 576 k-points, bands at 220 k-points): 53 s on 16 vCPUs (AMD EPYC).", "Together these used 77 vCPU-minutes."]}}